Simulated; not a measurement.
{"formula": "Ba2ZnGa2", "space_group": "Immm", "property": "plasma frequency and Fermi velocity", "method": {"name": "r²SCAN", "program": "The DFT code and BoltzTraP2 26.3.1", "known_error": "In our tests on 28 metals, its plasma frequencies missed the measured ones by 13% in the median and were mostly too high, most of all in the magnets Fe and FeSn, at 1.7 and 2.6 times the measured."}, "notes": ["BoltzTraP2 interpolated the bands from 560 irreducible k-points. The sums over the Fermi surface are at 300 K, without spin–orbit coupling. The plasma frequency is Drude's, unscreened. All electrons are taken to have one mean free path λ, which isn't calculated. Correlations that make electrons heavier are left out.", "These are the figures of the magnetic order that is given, and can change much with that order."], "caution": "The crystal's structure or ground state is in some doubt; see the notes after the results.", "values": {"plasma_frequency_eV": 2.95, "rms_fermi_velocity_1e5_m_per_s": 4.28, "resistivity_times_mean_free_path_1e-16_ohm_m2": 26.5, "lowest_plasma_frequency_eV": 1.02, "highest_plasma_frequency_eV": 4.1, "resistivity_times_mean_free_path_along_best_axis_1e-16_ohm_m2": 15.3, "resistivity_times_mean_free_path_along_worst_axis_1e-16_ohm_m2": 181, "spin_polarisation_of_current_percent": 15}, "structure": {"cell": {"a": 4.287, "b": 6.988, "c": 10.212}, "sites": [["Ba", "4i", 0, 0, 0.3234], ["Zn", "2b", 0, 0.5, 0.5], ["Ga", "4g", 0, 0.191, 0]], "relaxed_in": "r²SCAN", "starting_structure": "a calculated one from the Alexandria database"}, "ground_state": {"method": "r²SCAN", "program": "dft", "energy_above_hull_meV_per_atom": 34, "magnetic_order": "ferromagnetic", "kind_of_order_is_decided_in_this_method": false}, "notes_on_the_results": {"notes": ["The plasma frequency is 4.10 eV along a, 2.87 along b and 1.02 along c, with a root mean square of 2.95.", "The resistivity times λ is 15.3 × 10⁻¹⁶ Ω m² along a, 23.6 along b and 181 along c, with a harmonic mean of 26.5.", "The mean plasma frequency is 2.23 eV for the majority spin and 1.92 eV for the minority spin, which add in squares. In these sums the two spins have 0.30 and 0.25 states per eV and atom, with root-mean-square velocities of 4.40 and 4.12 × 10⁵ m/s. With one relaxation time, the current's spin polarisation is 15%, in favour of the majority spin.", "The remaining notes are on the crystal's structure and ground state.", "The magnetic order is undecided, since the lowest states are too close to rank with confidence. DFT often gives a metal weak moments that the real one lacks, so this one's may not be real."]}, "run_times": {"this_property": ["r²SCAN single point with band energies, 5 runs (5 atoms, 576 k-points, spin-polarised): from 11 s to 22 s (both of those: bands at 320 k-points) on 16 vCPUs (AMD EPYC), summing to 85 s.", "BoltzTraP2, band interpolation and Boltzmann transport, 3 runs (5 atoms, 8 bands): from 5 s (244 irreducible k-points) to 9 s (560 irreducible k-points) on 4 vCPUs (AMD EPYC), summing to 20 s.", "Together these used 24 vCPU-minutes."]}}